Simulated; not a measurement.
{"formula": "La2RhPd3Ga4", "space_group": "P-4m2", "property": "orbital make-up of the electronic states", "method": {"name": "r²SCAN, with Löwdin's projections of the states", "program": "our DFT code", "known_error": "In our tests on 61 crystals, our DFT code and VASP agreed within 0.05 eV on a centre and 1 point on a share nine times in ten, but another choice of orbitals often changes a share by 10 to 60% of itself, and typically moves a centre by 0.1 eV, or by 0.3 for an early metal's d and 0.7 for a metal's p."}, "notes": ["Our DFT code projects the states on free atoms' orbitals, made orthogonal by Löwdin's method, and our own script averages over energy, so counts and shares are approximate.", "A shell's centre is the mean energy of the middle 80% of its filled states, over all its element's atoms, and its marks are the means around their 10% and 90% points. Its count includes its share of the bonds, so a formally empty shell has one too.", "Energies are from the Fermi level, and states are counted down to −12 eV, or −17 for La 5d, Ga 4s and Ga 4p. A shell may have gaps between its marks, so its centre is a mean and needn't be a level. Weight in a distant band can pull a mark far out, and the centre too.", "Densities of states are of both spins, and are converged to about 5%, except beside narrow peaks and in dips. Those at the Fermi level are averaged over about 0.1 eV, so beside a steep edge they take in its tail.", "The rest of the states lies in shells that aren't named, such as most elements' outer s, or in no orbital, as between the atoms. Most metals' empty p shells aren't projected on, so their neighbours' counts and shares take in part of that weight.", "The d shell of La is wide enough to take in part of the neighbours' states, so its weight in the filled states and at the Fermi level can be too high.", "The f shell of La is empty in the free atom, so its count is mixed in from other states, and its weight in the filled states and at the Fermi level depends much on the projection."], "structure": {"cell": {"a": 4.336, "c": 10.274}, "sites": [["La", "2g", 0, 0.5, 0.2495], ["Rh", "1a", 0, 0, 0], ["Pd", "1b", 0.5, 0.5, 0], ["Pd", "2g", 0, 0.5, 0.631], ["Ga", "1c", 0.5, 0.5, 0.5], ["Ga", "1d", 0, 0, 0.5], ["Ga", "2g", 0, 0.5, 0.8764]], "relaxed_in": "r²SCAN", "starting_structure": "a calculated one from the Alexandria database"}, "values": {"filled_shells": {"La 5d": {"electrons_per_atom": 2.0, "centre_eV": -2.55, "lower_mark_eV": -6.7, "upper_mark_eV": -0.2}, "La 4f": {"electrons_per_atom": 0.2, "centre_eV": -1.86, "lower_mark_eV": -4.7, "upper_mark_eV": -0.2}, "Rh 4d": {"electrons_per_atom": 8.4, "centre_eV": -2.54, "lower_mark_eV": -4.3, "upper_mark_eV": -1.4}, "Pd 4d": {"electrons_per_atom": 9.2, "centre_eV": -3.6, "lower_mark_eV": -4.9, "upper_mark_eV": -2.3}, "Ga 4s": {"electrons_per_atom": 1.2, "centre_eV": -6.63, "lower_mark_eV": -8.3, "upper_mark_eV": -1.8}, "Ga 4p": {"electrons_per_atom": 2.0, "centre_eV": -2.77, "lower_mark_eV": -5.7, "upper_mark_eV": -0.4}}, "states_at_the_fermi_level_per_eV_per_atom": 0.65, "mean_states_per_eV_per_atom_in_ranges_from_the_fermi_level": {"−1.5 to 0 eV": 0.47, "−0.3 to 0 eV": 0.55, "0 to 0.3 eV": 0.72, "0 to 1.5 eV": 0.55}, "shares_at_the_fermi_level_percent": {"Ga 4p": 38, "La 5d": 28, "Pd 4d": 11, "Rh 4d": 9, "La 4f": 3, "Ga 4s": 3, "the rest": 7}, "states_at_the_fermi_level_per_eV_per_atom_of_its_element": {"La 5d": 0.9, "La 4f": 0.11, "Rh 4d": 0.61, "Pd 4d": 0.25, "Ga 4s": 0.051, "Ga 4p": 0.63}}, "ground_state": {"method": "r²SCAN", "program": "our DFT code", "energy_above_hull_meV_per_atom": 9, "magnetic_order": "none"}, "notes_on_the_results": {"notes": ["Within 1.5 eV of the Fermi level the density of states, per eV and atom and averaged over about 0.1 eV, is highest (0.74) at +0.15 eV. Within 1.5 eV of the Fermi level it is lowest (0.37) at the lower end of that range."]}, "run_times": {"this_property": ["Our DFT code, r²SCAN single point with density of states (10 atoms, 256 k-points, 1,575-point k-mesh for the density of states): 34 s on 16 vCPUs (AMD EPYC)."]}}